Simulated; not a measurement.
{"formula": "Sc3IrSi3", "space_group": "C2/m", "property": "plasma frequency and Fermi velocity", "method": {"name": "r²SCAN", "program": "The DFT code and BoltzTraP2 26.3.1", "known_error": "In our tests on 28 metals, its plasma frequencies missed the measured ones by 13% in the median and were mostly too high, most of all in the magnets Fe and FeSn, at 1.7 and 2.6 times the measured."}, "notes": ["BoltzTraP2 interpolated the bands from 689 irreducible k-points. The sums over the Fermi surface are at 300 K, without spin–orbit coupling. The plasma frequency is Drude's, unscreened. All electrons are taken to have one mean free path λ, which isn't calculated. Correlations that make electrons heavier are left out."], "caution": "The crystal's structure or ground state is in some doubt; see the notes after the results.", "values": {"plasma_frequency_eV": 2.35, "rms_fermi_velocity_1e5_m_per_s": 2.86, "resistivity_times_mean_free_path_1e-16_ohm_m2": 27.1, "lowest_plasma_frequency_eV": 2.18, "highest_plasma_frequency_eV": 2.57, "resistivity_times_mean_free_path_along_best_axis_1e-16_ohm_m2": 22.7, "resistivity_times_mean_free_path_along_worst_axis_1e-16_ohm_m2": 31.1}, "structure": {"cell": {"a": 10.038, "b": 4.038, "c": 12.824, "beta": 110.59}, "sites": [["Sc", "4i", 0.0187, 0, 0.3735], ["Sc", "4i", 0.1011, 0, 0.9213], ["Sc", "4i", 0.239, 0, 0.2258], ["Ir", "4i", 0.2549, 0, 0.5883], ["Si", "4i", 0.373, 0, 0.4531], ["Si", "4i", 0.3827, 0, 0.9257], ["Si", "4i", 0.4614, 0, 0.7644]], "relaxed_in": "r²SCAN", "starting_structure": "a calculated one from the Alexandria database"}, "ground_state": {"method": "r²SCAN", "program": "dft", "energy_above_hull_meV_per_atom": 37, "magnetic_order": "none"}, "notes_on_the_results": {"notes": ["The plasma frequency is 2.57 eV at 7° from [10−1], 2.28 along b and 2.18 at 22° from [101], with a root mean square of 2.35. On their own k-mesh, these sums have 0.45 states per eV and atom at the Fermi level.", "The resistivity times λ is 22.7 × 10⁻¹⁶ Ω m² at 17° from c, 28.9 along b and 31.1 at 17° from the normal to the bc plane, with a harmonic mean of 27.1.", "The remaining notes are on the crystal's structure and ground state.", "The crystal lies 37 meV per atom above another structure of this formula, one from the Materials Project in space group Pnma."]}, "run_times": {"this_property": ["r²SCAN single point with band energies, 5 runs (14 atoms, 225 k-points): from 18 s (bands at 111 k-points) to 59 s (bands at 689 k-points) on 16 vCPUs, summing to 2.7 min.", "BoltzTraP2, band interpolation and Boltzmann transport, 3 runs (14 atoms, 8 bands): from 2 s (111 irreducible k-points) to 4 s (689 irreducible k-points) on 4 vCPUs (AMD EPYC), summing to 9 s.", "Together these used 44 vCPU-minutes."]}}